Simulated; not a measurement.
{"formula": "Zr2Co", "space_group": "I4/mcm", "property": "relaxed structure and ground state", "method": {"name": "LDA", "program": "dft", "in_general": "The crystal is relaxed with density functional theory in a plane-wave PAW code, using LDA, the local density approximation, with spin. DFT starts from a learned potential's guess (PET-MAD or PET-OMat) where that lies near the starting structure, and from the starting structure too where the guess goes far. A few collinear magnetic orders are tried wherever a moment survives, and the relaxation keeps the starting symmetry unless such an order lowers it. All this is at 0 K, for perfectly ordered crystals, without zero-point energy, spin–orbit coupling, a Hubbard U or long-range dispersion forces.", "caveats": ["Its PAW files were made for PBE, and in tests two programs' LDA formation energies typically differed by 0.01 eV per atom, and by 0.02 in oxides."]}, "values": {"volume_Å3_per_atom": 17.09, "density_g_per_cm3": 7.82, "formation_energy_eV_per_atom": -0.309, "band_gap_eV": 0.0, "magnetic_order": "none"}, "structure": {"cell": {"a": 6.206, "c": 5.323}, "sites": [["Zr", "8h", 0.1691, 0.6691, 0], ["Co", "4a", 0, 0, 0.25]], "relaxed_in": "LDA", "starting_structure": "a measured one from the Crystallography Open Database", "before_relaxation": {"space_group": "I4/mcm", "cell": {"a": 6.364, "c": 5.518}, "sites": [["Zr", "8h", 0.1704, 0.6704, 0], ["Co", "4a", 0, 0, 0.25]]}}, "measured": ["Measured at an unlisted temperature: a = 6.364 Å and c = 5.518 Å (Havinga et al., Journal of the Less-Common Metals 27, 169, 1972; COD 1524514). The relaxed volume is 8.3% smaller. In the measured cell, the relaxed fractional coordinates put every atom within 0.02 Å of its measured place."], "notes_on_the_results": {"notes": ["Relaxed Zr₂Co: space group I4/mcm, 6 atoms in the primitive cell, 17.09 Å³ per atom, 7.82 g/cm³", "Neighbours: Zr has 4 Co at 2.66 Å and 11 Zr at 2.97 to 3.39 Å. Co has 2 Co at 2.66 Å and 8 Zr at 2.66 Å.", "Formation energy: −0.309 eV per atom, from ω-Zr (space group P6/mmm; LDA puts this form 15 meV per atom lower than hcp Zr) and ferromagnetic hcp Co (space group P6_3/mmc).", "Magnetism: no moments. No lower state came from starting with parallel or opposed spins.", "Band gap (LDA): none, so it is a metal. The density of states at the Fermi level, averaged over about 0.1 eV, is 1.30 per eV per atom."]}, "run_times": {"this_calculation": ["LDA single point, 11 runs: from 3 s (6 atoms, 7×7×7 k-mesh, light settings) to 12 s (12 atoms, 180 k-points, spin-polarised, light settings) on 4 vCPUs, summing to 71 s.", "LDA single point (12 atoms, 180 k-points, spin-polarised, light settings): 9 s on 16 vCPUs (AMD EPYC).", "LDA relaxation (6 atoms, 7×7×7 k-mesh, 5 steps): 6 s on 4 vCPUs (AMD EPYC).", "LDA single point with band energies (6 atoms, 8×8×8 k-mesh, bands at 216 k-points): 20 s on 4 vCPUs (Intel Xeon).", "Together these used 8.9 vCPU-minutes."]}}